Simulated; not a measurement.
{"formula": "LaFeCuAl5", "space_group": "Imm2", "property": "relaxed structure and formation energy", "method": {"name": "r²SCAN", "program": "dft", "known_error": "On magnetic metals in our tests, it missed measured formation enthalpies by 0.08 eV per atom and volumes by 2% on average. Its competing phases and elements may have used any of our builds. Put on one zero, their energies agreed within 0.13 meV per atom in nine of ten, but about one magnetic run in fifty ended in another state."}, "notes": ["A learned potential took the relaxation's first steps, and DFT finished it. No distortion of lower symmetry was looked for, except any that an order of spins or orbitals brings, so the crystal may be unstable against one.", "The hull is built from a list of measured and predicted phases of these elements, in the same method. Most of those were relaxed by a learned potential and then loosely by DFT, which in a few left the potential's cell as it was.", "In our tests the cohesive energies of 22 transition metals missed by 0.4 eV per atom on average, and a compound carries its elements' errors in proportion.", "The states at the Fermi level are averaged over about 0.1 eV.", "A label such as Al1 counts that element's sites, in the structure's order.", "Our list of phases has no other structure of this formula, so none was compared.", "r²SCAN puts the magnetic metals Cr, Fe and Co too low in energy beside many of their compounds, so one that has been made can seem unstable, most of all where that element is among its competing phases. In our tests, the formation energies of CoSb, Co₂P, Zr₂Co, HfCo₂, FeGe, FeSi and Cr₃Si lay about 0.1 to 0.2 eV per atom above measured ones, but those of Pt's alloys with Cr or Fe (CrPt₃, FePt, FePt₃ and Fe₃Pt) lay about as far below.", "r²SCAN can give a metal moments that are too large, or that the real one lacks, and can choose the wrong order."], "caution": "Some of these results are doubtful; see the notes after them.", "values": {"formation_energy_eV_per_atom": -0.366, "energy_above_hull_meV_per_atom": 49, "cohesive_energy_eV_per_atom": 4.17, "band_gap_eV": 0.0, "states_at_fermi_level_per_eV_per_atom": 0.27, "unenhanced_sommerfeld_coefficient_mJ_per_K2_per_mol_of_atoms": 0.63, "density_g_per_cm3": 4.66, "volume_Å3_per_atom": 17.53, "magnetic_order": "antiferromagnetic", "kind_of_order_is_decided_in_this_method": true, "net_moment_μB_per_formula_unit": 0.0, "dimensions_of_bonding": 3, "is_polar": true, "nearest_neighbours_Å": {"Fe–Al": 2.33, "Cu–Al": 2.37, "La–Cu": 3.2}, "neighbours": {"La": "2 Cu at 3.20 Å, 2 Fe at 3.21 Å, 14 Al at 3.37 to 3.61 Å and 2 La at 3.99 Å", "Fe": "7 Al (1 at 2.33, 2 at 2.46 and 4 at 2.53 Å) and 2 La at 3.21 Å", "Cu": "7 Al (1 at 2.37, 2 at 2.46 and 4 at 2.56 Å) and 2 La at 3.20 Å", "Al1": "1 Fe at 2.33 Å, 1 Cu at 2.37 Å (Fe–Al–Cu 180°), 8 Al at 2.86 Å and 2 La at 3.61 Å", "Al2": "1 Cu at 2.46 Å, 2 Fe at 2.53 Å, 6 Al at 2.68 to 3.08 Å and 3 La (2 at 3.40 and 1 at 3.56 Å)", "Al3": "1 Fe at 2.46 Å, 2 Cu at 2.56 Å, 6 Al at 2.73 to 3.08 Å and 3 La (2 at 3.37 and 1 at 3.61 Å)"}, "shortest_distances_of_other_pairs_Å": {"Fe–Fe": 3.99, "Cu–Cu": 3.99}, "lowest_mixture_of_other_formulas": [{"formula": "LaCuAl3", "space_group": "I4mm", "share_of_atoms": 0.625, "formation_energy_eV_per_atom": -0.513, "structure_is_from": "the Materials Project"}, {"formula": "FeAl2", "space_group": "I4/mmm", "share_of_atoms": 0.375, "formation_energy_eV_per_atom": -0.251, "structure_is_by_analogy": true}], "energy_above_that_mixture_meV_per_atom": 49}, "structure": {"cell": {"a": 3.994, "b": 7.226, "c": 9.719}, "sites": [["La", "2a", 0, 0, 0], ["Fe", "2b", 0, 0.5, 0.2408], ["Cu", "2b", 0, 0.5, 0.757], ["Al", "2b", 0, 0.5, 0.0009], ["Al", "4d", 0, 0.1853, 0.6601], ["Al", "4d", 0, 0.1889, 0.3433]], "relaxed_in": "r²SCAN", "before_relaxation": {"source": "a calculated one from the Open Quantum Materials Database", "space_group": "Imm2", "cell": {"a": 3.994, "b": 7.158, "c": 9.712}, "sites": [["La", "2a", 0, 0, 0], ["Fe", "2b", 0, 0.5, 0.2387], ["Cu", "2b", 0, 0.5, 0.7581], ["Al", "2b", 0, 0.5, 0.0032], ["Al", "4d", 0, 0.1825, 0.6608], ["Al", "4d", 0, 0.1946, 0.3467]]}}, "notes_on_the_results": {"notes": ["The formation energy is relative to double hcp La, ferromagnetic bcc Fe, fcc Cu and fcc Al.", "In its magnetic order, a distortion strains the crystal by up to 0.4% and shifts atoms by up to 0.02 Å, which is averaged out in the structure that is given.", "Its electrons could fill whole bands, but these overlap the next by at least 1.24 eV."]}, "run_times": {"relaxation_and_ground_state": ["The learned potential PET-OMat, first guess at the structure, which DFT may not use (8 atoms): 6 s on 4 vCPUs (AMD EPYC).", "r²SCAN single point, 7 runs (8 atoms): from 7 s (72 k-points, spin-polarised) to 23 s (320 k-points, spin-polarised, light settings) on 4 vCPUs, summing to 97 s.", "r²SCAN single point, 10 runs (spin-polarised): from 7 s to 36 s (both of those: 16 atoms, 144 k-points, light settings) on 16 vCPUs, summing to 3.3 min.", "r²SCAN relaxation, 2 runs (spin-polarised): 18 s (16 atoms, 144 k-points, 5 steps) and 28 s (8 atoms, 288 k-points, 6 steps) on 16 vCPUs (Intel Xeon).", "r²SCAN single point with band energies (16 atoms, 320 k-points, bands at 253 k-points, spin-polarised): 2.1 min on 16 vCPUs (Intel Xeon).", "Together these used 1.8 vCPU-hours."]}}